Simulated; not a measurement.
{"formula": "Ti5Ga3", "space_group": "P6_3/mcm", "property": "surface energy and work function", "of": {"face": "(1 0 -1 0)", "terminations": ["TiGa, with Ti at 1.57 Å beneath it as cut", "Ti, with Ti at 0.62 Å and Ga at 1.02 Å beneath it as cut"]}, "method": {"name": "r²SCAN on a slab", "program": "dft", "known_error": "In our r²SCAN tests on four faces of Fe and Ni, work functions were 0.25 to 1.0 eV too low, and Fe's mean surface energy matched measurement; other magnets' are untested."}, "notes": ["The surface stress is rough: in our test on one face of a metal, it went from 0.8 to 1.9 N/m with the mesh and the thickness.", "The moments are sizes, for each element's outermost atoms, however deep those lie. Each is within a sphere whose radius is about 0.4 of its atom's shortest bond, so a change in that bond at the face changes the value by that alone.", "The cut breaks 29.9 Ti–Ti (3.13 to 3.23 Å) and 19.9 Ti–Ga (2.60 to 2.68 Å) bonds per nm², for the two new faces together.", "The slab's two sides differ, so its energy and stress are their means, and any pair of numbers is in the order of the terminations.", "The slab is bare and stoichiometric. A learned potential (PET-OMat) chose its cut and starting positions, from which r²SCAN relaxed it, with its middle held. A reconstruction may have been missed, and no other thickness was tried.", "The remaining notes are on the crystal's structure and ground state.", "A real form can lie above another if it is made at high pressure or temperature. DFT can also misrank two forms, as r²SCAN puts rutile above anatase, and hcp Co above bcc.", "r²SCAN can give a metal moments that are too large, or that the real one lacks, and can choose the wrong order."], "caution": "Some of these results are doubtful; see the notes after them.", "structure": {"cell": {"a": 7.572, "c": 5.303}, "sites": [["Ti", "4d", "1/3", "2/3", 0], ["Ti", "6g", 0.239, 0, 0.25], ["Ga", "6g", 0.6059, 0, 0.25]], "relaxed_in": "r²SCAN", "starting_structure": "a calculated one from the Materials Project", "slab": {"atoms": 32, "thickness_A": 13.1, "surface_cell": {"a": 5.3, "b": 7.57, "gamma": 90.0}}}, "values": {"mean_surface_energy_J_per_m2": 2.02, "work_function_eV": [3.96, 3.63], "mean_tensile_surface_stress_averaged_over_directions_N_per_m": 1.4, "outer_atoms_move_out_from_slab_middle_A": [{"Ti": -0.12, "Ga": 0.09}, {"Ti": -0.24}], "moment_within_spheres_of_topmost_atoms_μB": [{"Ti": 0.4}, {"Ti": 0.74}], "their_moment_within_spheres_in_the_crystal_μB": [{"Ti": 0.15}, {"Ti": 0.15}]}, "ground_state": {"method": "r²SCAN", "program": "dft", "energy_above_hull_meV_per_atom": 26, "magnetic_order": "ferromagnetic"}, "notes_on_the_results": {"notes": ["Those differ slightly, which adds to the error of any difference between the runs, and can by itself fail a check.", "The slab was started in the crystal's magnetic order, and no other was tried, but the spins of some Ti atoms near a face turned over.", "Another cut of this face gives 2.07 J/m².", "The remaining notes are on the crystal's structure and ground state.", "The crystal lies 26 meV per atom above another structure of this formula, one from the Materials Project in space group I4/mcm."]}, "run_times": {"this_property": ["The learned potential PET-OMat, first guess at the structure, which DFT may not use (16 atoms): 9 s on 4 vCPUs (AMD EPYC).", "The learned potential PET-OMat, screening and relaxations of candidate slabs, 4 runs (at most 96 atoms): from 33 s (1 face) to 4.5 min (11 faces) on 16 vCPUs, summing to 8.1 min.", "r²SCAN relaxation in a fixed cell, 5 runs (spin-polarised, cell with vacuum): from 43 s (32 atoms, 25 k-points, 5 steps) to 3.9 min (48 atoms, 20 k-points, 6 steps) on 16 vCPUs (AMD EPYC), summing to 11 min.", "r²SCAN single point, 9 runs (spin-polarised): from 25 s (16 atoms, 832 k-points) to 4.7 min (48 atoms, 48 k-points, cell with vacuum) on 16 vCPUs (AMD EPYC), summing to 20 min.", "r²SCAN relaxation in a fixed cell, with its SCF unconverged (32 atoms, 35 k-points, spin-polarised, cell with vacuum): 12 min on 16 vCPUs (AMD EPYC).", "r²SCAN relaxation in a fixed cell (32 atoms, 35 k-points, spin-polarised, cell with vacuum, 4 steps): 33 min on 32 vCPUs (AMD EPYC).", "Together these used 31 vCPU-hours.", "These runs were for 6 cuts of its faces together."]}}